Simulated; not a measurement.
{"formula": "La4RuPt2", "space_group": "Pbam", "property": "electric field gradients and quadrupole couplings", "method": {"name": "r²SCAN", "program": "dft", "known_error": "These runs use's own PAW data, which differ from the ground state's."}, "notes": ["The gradients are for atoms at rest. Vzz is the tensor's principal value of largest size. A coupling is the size of eQVzz/h, for the isotope's tabulated quadrupole moment Q (Stone, IAEA, INDC(NDS)-0833, 2021). A site's number counts its element's sites in the structure's order.", "Spin–orbit coupling is left out, which can move the gradients at and beside Pt. In our tests it moved some heavy elements' by next to nothing, and Bi's in Bi₂Se₃ by over half.", "We haven't compared a gradient at Pt with measurement, so the known error doesn't cover it."], "caution": "Some of these results are doubtful; see the notes after them.", "values": {"sites": {"La1": {"Vzz_1e21_V_per_m2": 12.6, "asymmetry": 0.44, "isotope": "139La", "quadrupole_coupling_size_MHz": 62.7, "highest_NQR_line_MHz": 13.2}, "La2": {"Vzz_1e21_V_per_m2": 4.18, "asymmetry": 0.5, "isotope": "139La", "quadrupole_coupling_size_MHz": 20.8, "highest_NQR_line_MHz": 4.35}, "Ru": {"Vzz_1e21_V_per_m2": -5.31, "asymmetry": 0.7, "isotope": "101Ru", "quadrupole_coupling_size_MHz": 59.0, "highest_NQR_line_MHz": 16.4}, "Pt": {"Vzz_1e21_V_per_m2": -11.4, "asymmetry": 0.02, "Vzz_axis": "at 80° to its shortest bond (to La)"}}}, "structure": {"cell": {"a": 7.468, "b": 12.326, "c": 4.345}, "sites": [["La", "4g", 0.128, 0.2068, 0], ["La", "4h", 0.2442, 0.9549, 0.5], ["Ru", "2a", 0, 0, 0], ["Pt", "4h", 0.0914, 0.6879, 0.5]], "relaxed_in": "r²SCAN", "starting_structure": "a calculated one from the Alexandria database"}, "ground_state": {"method": "r²SCAN", "program": "dft", "energy_above_hull_meV_per_atom": 27, "magnetic_order": "none"}, "notes_on_the_results": {"notes": ["Among the atoms of Pt, Vzz lies along 2 different directions.", "By Löwdin's projections in the DFT code, Pt's d orbitals hold 9.07 electrons, and dxy + dx²−y² − (dxz + dyz)/2 − dz² is −0.03, with z along the axis of Vzz. These counts move charge from anions to cations, so they compare only between sites with like neighbours, and to about 0.03 electron. A positive imbalance makes Vzz more positive, but uneven p orbitals, which aren't counted, often outweigh it.", "The gradient at Pt is what is left of large parts that cancel.", "At La1, La2 and Ru, a coarser mesh of k-points may change the gradient by up to a quarter, or by 0.04 × 10²¹ V/m² where it is small."]}, "run_times": {"this_property": ["r²SCAN single point with electric field gradients (14 atoms, 504 k-points): 55 s on 4 vCPUs (AMD EPYC).", "r²SCAN single point with electric field gradients on a coarser k-mesh as a check (14 atoms, 240 k-points): 1.9 min on 4 vCPUs (Intel Xeon).", "r²SCAN single point (14 atoms, 240 k-points): 28 s on 16 vCPUs (AMD EPYC).", "Together these used 19 vCPU-minutes."]}}